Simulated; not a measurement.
{"formula": "Ag7V16O40", "space_group": "Cm", "property": "relaxed structure and formation energy", "method": {"name": "r²SCAN+U (U = 1 eV on V)", "program": "dft", "known_error": "On oxides and halides with a U in our tests, it missed measured formation enthalpies by 0.03 eV per atom and volumes by 1% on average. Its competing phases and elements may have used any of our builds. Put on one zero, their energies agreed within 0.13 meV per atom in nine of ten, but about one magnetic run in fifty ended in another state."}, "notes": ["A learned potential took the relaxation's first steps, and DFT finished it. No distortion of lower symmetry was looked for, except any that an order of spins or orbitals brings, so the crystal may be unstable against one.", "The hull is built from a list of measured and predicted phases of these elements, in the same method. Most of those were relaxed by a learned potential and then loosely by DFT, which in a few left the potential's cell as it was.", "The energies of the metals with a U, and of O₂, F₂ and Cl₂, each have a shift that is fitted to measured formation enthalpies.", "The states at the Fermi level are averaged over about 0.1 eV.", "A label such as Ag1 counts that element's sites, in the structure's order.", "The formation energy is relative to fcc Ag, V's fitted energy and O₂'s fitted energy.", "r²SCAN+U can choose the wrong magnetic order, or give one to a crystal that really has none.", "A U can give moments to a compound with one d electron that really has none, as it does the metal SrVO₃, and VO₂, whose ions really pair."], "caution": "Some of these results are doubtful; see the notes after them.", "values": {"formation_energy_eV_per_atom": -2.05, "energy_above_hull_meV_per_atom": 1, "band_gap_eV": 0.0, "states_at_fermi_level_per_eV_per_atom": 0.06, "unenhanced_sommerfeld_coefficient_mJ_per_K2_per_mol_of_atoms": 0.13, "density_g_per_cm3": 4.79, "volume_Å3_per_atom": 12.16, "magnetic_order": "ferromagnetic", "kind_of_order_is_decided_in_this_method": false, "net_moment_μB_per_formula_unit": 7.0, "dimensions_of_bonding": 3, "is_polar": true, "nearest_neighbours_Å": {"V–O": 1.62, "Ag–O": 2.25}, "neighbours": {"Ag1 and Ag3": "5 O at 2.25 to 2.45 Å [distorted AgO₅ trigonal bipyramid]", "Ag2": "6 O at 2.34 to 2.92 Å [2 more O at 3.30 to 3.34 Å]", "Ag4, Ag5, Ag6 and Ag7": "5 O at 2.35 to 2.59 Å and 1 Ag at 2.87 Å", "V1, V4, V5, V7 and V10": "6 O (1 at 1.62 to 1.65, 4 at 1.86 to 2.00 and 1 at 2.42 to 2.52 Å)", "V2, V3, V6, V8, V11 and V14": "6 O (5 at 1.63 to 2.05 and 1 at 2.33 to 2.43 Å) [VO₆ octahedron, uneven bonds, angles 74 to 107°]", "V9 and V15": "6 O at 1.63 to 2.35 Å [VO₆ octahedron, uneven bonds, angles 75 to 105°]", "V12, V13 and V16": "6 O (1 at 1.63 to 1.65, 4 at 1.88 to 2.00 and 1 at 2.49 to 2.51 Å) [VO₆ octahedron, uneven bonds, angles 75 to 105°]", "O1 and O40": "1 V at 1.62 to 1.63 Å and 2 Ag (1 at 2.25 to 2.26 and 1 at 2.62 to 2.92 Å)", "O2, O9, O12, O19, O20, O21, O22, O30, O31 and O39": "1 V at 1.63 to 1.65 Å and 2 Ag at 2.28 to 2.45 Å", "O3, O8, O13, O18, O23, O28, O33 and O38": "3 V at 1.88 to 2.00 Å", "O4, O14, O17, O27 and O34": "4 V (3 at 1.92 to 2.05 and 1 at 2.42 to 2.49 Å)", "O5, O6, O15, O16, O25 and O26": "3 V (2 at 1.73 to 1.90 and 1 at 2.33 to 2.41 Å, the nearest two 144 to 148° apart)", "O7 and O24": "4 V (3 at 1.91 to 2.11 and 1 at 2.51 to 2.52 Å)", "O10, O11, O29 and O32": "1 V at 1.66 to 1.67 Å and 3 Ag at 2.35 to 2.59 Å", "O35": "3 V (1 at 1.74, 1 at 1.90 and 1 at 2.31 Å, the nearest two 143° apart)", "O36": "3 V (1 at 1.73, 1 at 1.89 and 1 at 2.43 Å, the nearest two 151° apart)", "O37": "4 V (2 at 1.89, 1 at 2.13 and 1 at 2.49 Å, the nearest two 150° apart)"}, "shortest_distances_of_other_pairs_Å": {"V–V": 2.99, "Ag–V": 3.54}, "lowest_mixture_of_other_formulas": [{"formula": "AgV3O8", "space_group": "P2_1/m", "share_of_atoms": 0.677, "formation_energy_eV_per_atom": -2.076, "structure_is_from": "the Materials Project"}, {"formula": "V6O13", "space_group": "C2/m", "share_of_atoms": 0.268, "formation_energy_eV_per_atom": -2.405, "structure_is_from": "the Materials Project"}, {"formula": "Ag", "share_of_atoms": 0.055}], "energy_above_that_mixture_meV_per_atom": 1}, "structure": {"cell": {"a": 36.826, "b": 3.656, "c": 11.713, "beta": 103.62}, "sites": [["Ag", "2a", 0, 0, 0], ["Ag", "2a", 0.0028, 0, 0.6467], ["Ag", "2a", 0.0057, 0, 0.3162], ["Ag", "2a", 0.2498, 0, 0.7829], ["Ag", "2a", 0.2563, 0, 0.032], ["Ag", "2a", 0.7507, 0, 0.2841], ["Ag", "2a", 0.7556, 0, 0.5327], ["V", "2a", 0.0884, 0, 0.9128], ["V", "2a", 0.09, 0, 0.2111], ["V", "2a", 0.1704, 0, 0.1403], ["V", "2a", 0.1702, 0, 0.4367], ["V", "2a", 0.3365, 0, 0.3788], ["V", "2a", 0.3358, 0, 0.6746], ["V", "2a", 0.4158, 0, 0.9003], ["V", "2a", 0.4171, 0, 0.6063], ["V", "2a", 0.5891, 0, 0.7089], ["V", "2a", 0.5903, 0, 0.4135], ["V", "2a", 0.6695, 0, 0.6411], ["V", "2a", 0.6706, 0, 0.9367], ["V", "2a", 0.8353, 0, 0.879], ["V", "2a", 0.8368, 0, 0.1754], ["V", "2a", 0.9164, 0, 0.1053], ["V", "2a", 0.918, 0, 0.4055], ["O", "2a", 0.0434, 0, 0.8929], ["O", "2a", 0.0444, 0, 0.1726], ["O", "2a", 0.0953, 0, 0.7524], ["O", "2a", 0.1025, 0, 0.3895], ["O", "2a", 0.1033, 0, 0.076], ["O", "2a", 0.1555, 0, 0.2698], ["O", "2a", 0.1587, 0, 0.9614], ["O", "2a", 0.164, 0, 0.6001], ["O", "2a", 0.216, 0, 0.4541], ["O", "2a", 0.2167, 0, 0.1861], ["O", "2a", 0.2895, 0, 0.6288], ["O", "2a", 0.2906, 0, 0.3596], ["O", "2a", 0.343, 0, 0.2155], ["O", "2a", 0.3474, 0, 0.8545], ["O", "2a", 0.3505, 0, 0.5445], ["O", "2a", 0.4007, 0, 0.7367], ["O", "2a", 0.4046, 0, 0.4289], ["O", "2a", 0.409, 0, 0.0604], ["O", "2a", 0.4609, 0, 0.9187], ["O", "2a", 0.4626, 0, 0.651], ["O", "2a", 0.5434, 0, 0.6651], ["O", "2a", 0.5449, 0, 0.3933], ["O", "2a", 0.5974, 0, 0.2497], ["O", "2a", 0.6005, 0, 0.8941], ["O", "2a", 0.6044, 0, 0.5791], ["O", "2a", 0.6545, 0, 0.7719], ["O", "2a", 0.6583, 0, 0.4619], ["O", "2a", 0.6644, 0, 0.0996], ["O", "2a", 0.7158, 0, 0.6875], ["O", "2a", 0.7163, 0, 0.9536], ["O", "2a", 0.7897, 0, 0.8638], ["O", "2a", 0.7906, 0, 0.129], ["O", "2a", 0.8411, 0, 0.7159], ["O", "2a", 0.8483, 0, 0.3535], ["O", "2a", 0.852, 0, 0.0453], ["O", "2a", 0.9044, 0, 0.2396], ["O", "2a", 0.9049, 0, 0.9186], ["O", "2a", 0.9108, 0, 0.5691], ["O", "2a", 0.9621, 0, 0.1408], ["O", "2a", 0.9634, 0, 0.4287]], "relaxed_in": "r²SCAN+U (U = 1 eV on V)", "before_relaxation": {"source": "a calculated one from the Materials Project", "space_group": "P1", "cell": {"a": 3.672, "b": 12.025, "c": 18.465, "alpha": 98.42, "beta": 91.54, "gamma": 90.74}, "sites": [["Ag", "1a", 0, 0, 0], ["Ag", "1a", 0.0014, 0.9825, 0.5129], ["Ag", "1a", 0.4041, 0.2665, 0.0574], ["Ag", "1a", 0.4568, 0.5279, 0.4919], ["Ag", "1a", 0.4768, 0.4992, 0.0032], ["Ag", "1a", 0.4998, 0.2974, 0.5331], ["Ag", "1a", 0.9391, 0.7618, 0.0707], ["V", "1a", 0.0096, 0.3353, 0.353], ["V", "1a", 0.45, 0.9378, 0.6986], ["V", "1a", 0.4534, 0.6324, 0.1991], ["V", "1a", 0.4603, 0.924, 0.2026], ["V", "1a", 0.4627, 0.6426, 0.6948], ["V", "1a", 0.4688, 0.1317, 0.8623], ["V", "1a", 0.4786, 0.8395, 0.3623], ["V", "1a", 0.4862, 0.8386, 0.8612], ["V", "1a", 0.4956, 0.132, 0.3583], ["V", "1a", 0.9428, 0.4325, 0.7015], ["V", "1a", 0.9449, 0.4248, 0.1969], ["V", "1a", 0.9578, 0.1386, 0.6955], ["V", "1a", 0.9667, 0.6291, 0.3574], ["V", "1a", 0.9705, 0.6332, 0.8682], ["V", "1a", 0.9717, 0.1291, 0.1961], ["V", "1a", 0.973, 0.3398, 0.8584], ["O", "1a", 0.0394, 0.3703, 0.4452], ["O", "1a", 0.4374, 0.9204, 0.6091], ["O", "1a", 0.4451, 0.8815, 0.1108], ["O", "1a", 0.4455, 0.4786, 0.7104], ["O", "1a", 0.4478, 0.4664, 0.2043], ["O", "1a", 0.4497, 0.6361, 0.1069], ["O", "1a", 0.4589, 0.7933, 0.7251], ["O", "1a", 0.46, 0.1104, 0.723], ["O", "1a", 0.4602, 0.7931, 0.2347], ["O", "1a", 0.4623, 0.6319, 0.6058], ["O", "1a", 0.4652, 0.6603, 0.3349], ["O", "1a", 0.4697, 0.1273, 0.954], ["O", "1a", 0.4703, 0.6621, 0.8416], ["O", "1a", 0.4718, 0.2977, 0.8516], ["O", "1a", 0.4738, 0.1008, 0.221], ["O", "1a", 0.4763, 0.9681, 0.8267], ["O", "1a", 0.4816, 0.9691, 0.3275], ["O", "1a", 0.4924, 0.8846, 0.453], ["O", "1a", 0.4974, 0.1386, 0.4502], ["O", "1a", 0.5049, 0.2953, 0.3434], ["O", "1a", 0.5059, 0.8804, 0.952], ["O", "1a", 0.9154, 0.3979, 0.6102], ["O", "1a", 0.9205, 0.3891, 0.1044], ["O", "1a", 0.9494, 0.1369, 0.6048], ["O", "1a", 0.9528, 0.616, 0.4471], ["O", "1a", 0.955, 0.6035, 0.2231], ["O", "1a", 0.9547, 0.9744, 0.7123], ["O", "1a", 0.9585, 0.2995, 0.7308], ["O", "1a", 0.9585, 0.6145, 0.7165], ["O", "1a", 0.9594, 0.4735, 0.8267], ["O", "1a", 0.9639, 0.9651, 0.2083], ["O", "1a", 0.9656, 0.2921, 0.2257], ["O", "1a", 0.9666, 0.163, 0.8388], ["O", "1a", 0.9684, 0.6288, 0.9594], ["O", "1a", 0.9739, 0.1315, 0.1041], ["O", "1a", 0.9754, 0.7973, 0.3562], ["O", "1a", 0.9818, 0.7964, 0.8525], ["O", "1a", 0.9844, 0.4662, 0.3211], ["O", "1a", 0.9921, 0.3809, 0.9495], ["O", "1a", 0.994, 0.1589, 0.3307]]}}, "notes_on_the_results": {"notes": ["Another state ties with parallel spins, which are shown by convention.", "The crystal's relaxation began in space group P1 with 63 atoms in the primitive cell, and ended within 0.03 Å of the higher symmetry of space group Cm.", "Through its 5 to 6 O, each Ag shares edges with 1 to 4 Ag, and corners with 0 to 3 Ag (Ag–O–Ag 100 to 107°) and 5 to 6 V. Through its 6 O, each V shares edges with 4 to 5 V, and corners with 2 to 3 Ag and 3 V (V–O–V 143 to 153°).", "Without a learned potential's first steps, DFT ends in a similar structure, which isn't clearly lower.", "No other structure of this formula was found to lie lower.", "The magnetic order is undecided, since the lowest states are too close to rank with confidence.", "Occupations of the d shells' natural orbitals, out of 1 for each spin, with U = 1 eV on V: V2, majority 0.38, 0.37, 0.34, 0.33, 0.29 and minority 0.37, 0.33, 0.30, 0.29, 0.20; V8, majority 0.38, 0.37, 0.34, 0.32, 0.30 and minority 0.36, 0.33, 0.30 × 2, 0.20; V12, majority 0.84, 0.37, 0.29 × 2, 0.28 and minority 0.32, 0.27, 0.23 × 2, 0.11; V11, majority 0.45, 0.37, 0.33, 0.31 × 2 and minority 0.35, 0.32, 0.28, 0.27, 0.19. Other sites are left out.", "The electrons with a U may settle in several states, and this is the lowest that a search found in this cell.", "Its Fermi level lies about 0.7 eV above a gap of about 0.5 eV, with 7 electrons between them for every 63 atoms, and about 0.3 eV below a gap of about 0.4 eV, with 1 hole between them for every 63 atoms.", "The crystal comes out as a metal with its U, which suits insulators: a U favours moments, and an order of charges or orbitals that would open a gap can be missed."]}, "run_times": {"relaxation_and_ground_state": ["The learned potential PET-OMat, first guess at the structure, which DFT may not use (63 atoms): 38 s on 4 vCPUs (Intel Xeon).", "r²SCAN+U single point, 5 runs (63 atoms, spin-polarised): from 70 s (8 k-points, light settings) to 5.2 min (16 k-points) on 4 vCPUs, summing to 14 min.", "r²SCAN+U search for the lowest filling of the orbitals (63 atoms, 4 k-points, spin-polarised, light settings): 8.6 min on 4 vCPUs (AMD EPYC 9R45).", "r²SCAN+U search for the lowest filling of the orbitals (63 atoms, 4 k-points, spin-polarised, light settings): 76 s on one H100 GPU.", "r²SCAN+U search for the lowest filling of the orbitals, 2 runs (63 atoms, 6 k-points, spin-polarised, light settings): 43 to 91 s each on 16 vCPUs (Intel Xeon).", "r²SCAN+U relaxation, 3 runs (63 atoms): from 6.8 min (54 k-points, 12 steps) to 22 min (24 k-points, spin-polarised, 21 steps) on 16 vCPUs, summing to 44 min.", "r²SCAN+U relaxation (63 atoms, 144 k-points, spin-polarised, 2 steps): 7.5 min on 32 vCPUs (Intel Xeon).", "r²SCAN+U relaxation (63 atoms, 54 k-points, 12 steps): 17 s on one H100 GPU.", "r²SCAN+U single point, 4 runs (63 atoms, spin-polarised): from 83 s (8 k-points, light settings) to 10 min (54 k-points, light settings) on 16 vCPUs, summing to 19 min.", "r²SCAN+U single point, 3 runs (spin-polarised): from 16 min (126 atoms, 27 k-points, light settings) to 97 min (126 atoms, 72 k-points) on 32 vCPUs (Intel Xeon), summing to 2.3 h.", "r²SCAN+U relaxation, 4 runs (63 atoms, spin-polarised): from 5.5 min (24 k-points, 2 steps) to 4.5 h (54 k-points, 28 steps) on 16 vCPUs, summing to 9.8 h.", "r²SCAN+U relaxation, 3 runs (63 atoms, 144 k-points, spin-polarised, 2 steps): 19 to 43 min each on 32 vCPUs, summing to 1.7 h.", "r²SCAN+U single point, 49 runs (light settings): from 27 s (63 atoms, 8 k-points, spin-polarised) to 27 min (126 atoms, 24 k-points, spin-polarised) on 16 vCPUs, summing to 3.0 h.", "r²SCAN+U relaxation, 5 runs (63 atoms, 54 k-points, spin-polarised): from 8.5 min (3 steps) to 41 min (33 steps) on 16 vCPUs (Intel Xeon), summing to 89 min.", "r²SCAN+U relaxation, 4 runs (spin-polarised): from 7.1 min (63 atoms, 144 k-points, 2 steps) to 42 min (126 atoms, 32 k-points, 16 steps) on 32 vCPUs (Intel Xeon), summing to 92 min.", "r²SCAN+U relaxation, out of memory (126 atoms, 30 k-points, spin-polarised, 1 step): 38 min on 32 vCPUs (Intel Xeon).", "r²SCAN+U relaxation, unfinished (63 atoms, 54 k-points, spin-polarised): 5.3 h on 16 vCPUs (Intel Xeon).", "r²SCAN+U single point with band energies (63 atoms, 144 k-points, bands at 184 k-points, spin-polarised): 25 s on one H100 GPU.", "r²SCAN+U single point with band energies (63 atoms, 144 k-points, bands at 54 k-points, spin-polarised): 12 min on 16 vCPUs (AMD EPYC).", "Together these used 538 vCPU-hours and 2.0 min of an H100."]}}